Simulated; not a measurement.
{"formula": "PtCu4Zn3", "space_group": "Pmma", "property": "optical response and colour of a metal", "method": {"name": "r²SCAN", "program": "dft", "known_error": "In our tests on 21 metals, its reflectance near 633 nm missed the measured one by 4 percentage points in the median, but by 19 to 28 in copper, TiN and AuAl₂, and in an earlier test by 38 in VN."}, "notes": ["The spectrum is that of independent particles, without local fields or spin–orbit coupling. The free electrons' damping isn't calculated, but taken as 0.1 eV. The transitions between bands are smeared by 0.1 eV, and their lifetimes, which would smooth peaks and dips, are left out.", "A reflectance is a flat surface's at normal incidence, and the colour is that of its mirror reflection in daylight. They and ε are means over polarisations. The film is free-standing and has that mean ε, and the sunlight is AM1.5G. The sphere is far smaller than the wavelength, and a value for a range is a mean over photon energy.", "r²SCAN puts the filled d bands of Cu too high, so any transitions from them begin too low, in a true metal by some tenths of an eV.", "The lowest plasmon is taken as the first energy at which ε₁ rises through zero with an ε₂ under 2, or under 5 if that zero is sharp. The strongest peak of energy loss can lie far higher. Over 8 eV ε₁ often grazes zero, so the plasmon can be many eV wide, and another zero could have counted. Its energy hasn't been tested against measurement."], "values": {"unscreened_plasma_energy_of_free_electrons_eV": 6.57, "least_unscreened_plasma_energy_over_polarisations_eV": 6.14, "polarisation_of_plasmon_and_onset": "along a", "lowest_plasmon_eV": 12.02, "interband_onset_eV": null, "reflectance_percent": {"450 nm": 58, "550 nm": 70, "633 nm": 79, "650 nm": 80}, "permittivity_at_633_nm": {"ε1": -16, "ε2": 9.9}, "interband_ε2": {"0.5 eV": 119, "0.75 eV": 73, "1 eV": 36, "1.25 eV": 24, "1.5 eV": 18, "2 eV": 9.2, "3 eV": 7.8, "5 eV": 7.2}, "plasmonic_quality_−ε1/ε2_at_633_nm": 1.6, "colour_CIELAB": {"L*": 87, "a*": 2, "b*": 11, "C*": 11}, "sunlight_absorbed_by_an_opaque_piece_percent": 23, "daylight_through_a_10_nm_film_percent": 35, "width_of_hyperbolic_range_eV": 0.0, "absorption_of_a_small_sphere_in_water_um2_per_um3": {"400 to 700 nm": 23, "700 to 1350 nm": 2.1}, "mean_interband_ε2_from_800_to_2500_nm": 48}, "structure": {"cell": {"a": 8.523, "b": 5.305, "c": 4.508}, "sites": [["Pt", "2a", 0, 0, 0], ["Cu", "4h", 0, 0.2557, 0.5], ["Cu", "4k", 0.25, 0.255, 0.1674], ["Zn", "2b", 0, 0.5, 0], ["Zn", "2e", 0.25, 0, 0.6575], ["Zn", "2f", 0.25, 0.5, 0.6541]], "relaxed_in": "r²SCAN", "starting_structure": "a calculated one from the Alexandria database"}, "ground_state": {"method": "r²SCAN", "program": "dft", "energy_above_hull_meV_per_atom": 57, "magnetic_order": "none"}, "notes_on_the_results": {"notes": ["The free electrons' plasma energy is 6.57 eV (6.9 along a, 6.1 along b and 6.7 along c). The plasmon is given for light polarised along a, where the crystal conducts best. With the transitions between bands, the lowest plasmon lies at 12.02 eV, where that polarisation's ε₁ rises through zero and ε₂, with the free electrons' part, is 1.8.", "For light polarised along a, the ε₂ of the transitions between bands is already over 1 at 0.3 eV, the lowest energy that is looked at, so no onset is given. A clear window, in which it stays under 1 just above the plasmon, is looked for only where the plasmon lies under 5 eV.", "The absorption of a small sphere of it in water has no strong, clear peak between 0.5 and 5 eV, but rises to 71 μm² per μm³ by 5 eV. The sphere's plasmon needs ε₁ near −3.5 and a small ε₂."]}, "run_times": {"this_property": ["r²SCAN single point with independent-particle optics (16 atoms, 320 k-points, 160-point k-mesh for the optics, 207 bands, k·p interpolation between the k-points): 4.5 min on 4 vCPUs (Intel Xeon)."]}}